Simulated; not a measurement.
{"formula": "Ge14Si17P", "space_group": "Pm", "property": "orbital make-up of the electronic states", "method": {"name": "r²SCAN, with Löwdin's projections of the states", "program": "our DFT code", "known_error": "In our tests on 61 crystals, our DFT code and VASP agreed within 0.05 eV on a centre and 1 point on a share nine times in ten, but another choice of orbitals often changes a share by 10 to 60% of itself, and typically moves a centre by 0.1 eV, or by 0.3 for an early metal's d and 0.7 for a metal's p."}, "notes": ["Our DFT code projects the states on free atoms' orbitals, made orthogonal by Löwdin's method, and our own script averages over energy, so counts and shares are approximate.", "A shell's centre is the mean energy of the middle 80% of its filled states, over all its element's atoms, and its marks are the means around their 10% and 90% points. Its count includes its share of the bonds, so a formally empty shell has one too.", "Energies are from the Fermi level, and states are counted down to −17 eV. A shell may have gaps between its marks, so its centre is a mean and needn't be a level. Weight in a distant band can pull a mark far out, and the centre too.", "Densities of states are of both spins, and are converged to about 5%, except beside narrow peaks and in dips. Those at the Fermi level are averaged over about 0.1 eV, so beside a steep edge they take in its tail.", "The rest of the states lies in shells that aren't named, such as most elements' outer s, or in no orbital, as between the atoms."], "structure": {"cell": {"a": 5.501, "b": 3.931, "c": 31.171, "beta": 90.03}, "sites": [["Ge", "1a", 0, 0, 0], ["Ge", "1a", -0.0004, 0, 0.2499], ["Ge", "1a", -0.0005, 0, 0.5013], ["Ge", "1a", 0.0077, 0, 0.7471], ["Ge", "1a", 0.0098, 0, 0.8759], ["Ge", "1a", 0.2487, 0, 0.5662], ["Ge", "1a", 0.2499, 0, 0.3148], ["Ge", "1a", 0.2613, 0, 0.8117], ["Ge", "1a", 0.2601, 0, 0.0638], ["Ge", "1b", 0.5098, 0.5, 0.3139], ["Ge", "1b", 0.5123, 0.5, 0.5671], ["Ge", "1b", 0.7495, 0.5, 0.8747], ["Ge", "1b", 0.7595, 0.5, 0.126], ["Ge", "1b", 0.7604, 0.5, 0.3791], ["Si", "1a", 0.0083, 0, 0.6301], ["Si", "1a", 0.0106, 0, 0.1268], ["Si", "1a", 0.0098, 0, 0.3787], ["Si", "1a", 0.2594, 0, 0.188], ["Si", "1a", 0.2601, 0, 0.4397], ["Si", "1a", 0.2601, 0, 0.9385], ["Si", "1a", 0.285, 0, 0.6877], ["Si", "1b", 0.4998, 0.5, 0.9383], ["Si", "1b", 0.5007, 0.5, 0.1884], ["Si", "1b", 0.5003, 0.5, 0.4412], ["Si", "1b", 0.5101, 0.5, 0.8102], ["Si", "1b", 0.5104, 0.5, 0.0625], ["Si", "1b", 0.7495, 0.5, -0.0002], ["Si", "1b", 0.7562, 0.5, 0.7482], ["Si", "1b", 0.75, 0.5, 0.2498], ["Si", "1b", 0.7505, 0.5, 0.5025], ["Si", "1b", 0.7685, 0.5, 0.63], ["P", "1b", 0.5076, 0.5, 0.6884]], "relaxed_in": "r²SCAN", "starting_structure": "a calculated one from the Open Quantum Materials Database"}, "values": {"filled_shells": {"Ge 4s": {"electrons_per_atom": 1.3, "centre_eV": -10.17, "lower_mark_eV": -12.7, "upper_mark_eV": -5.8}, "Ge 4p": {"electrons_per_atom": 2.8, "centre_eV": -4.53, "lower_mark_eV": -9.7, "upper_mark_eV": -2.2}, "Si 3p": {"electrons_per_atom": 2.7, "centre_eV": -4.81, "lower_mark_eV": -10.0, "upper_mark_eV": -2.3}, "P 3p": {"electrons_per_atom": 3.5, "centre_eV": -6.01, "lower_mark_eV": -9.8, "upper_mark_eV": -3.1}}, "states_at_the_fermi_level_per_eV_per_atom": 0.1, "mean_states_per_eV_per_atom_in_ranges_from_the_fermi_level": {"−1.5 to 0 eV": 0.053, "−0.3 to 0 eV": 0.064, "0 to 0.3 eV": 0.17, "0 to 1.5 eV": 0.43}, "shares_at_the_fermi_level_percent": {"Si 3p": 35, "Ge 4p": 20, "Ge 4s": 12, "P 3p": 5, "the rest": 28}, "states_at_the_fermi_level_per_eV_per_atom_of_its_element": {"Ge 4s": 0.029, "Ge 4p": 0.047, "Si 3p": 0.067, "P 3p": 0.15}}, "ground_state": {"method": "r²SCAN", "program": "our DFT code", "energy_above_hull_meV_per_atom": 34, "magnetic_order": "none"}, "notes_on_the_results": {"notes": ["Within 1.5 eV of the Fermi level the density of states, per eV and atom and averaged over about 0.1 eV, is highest (0.69) at +1.45 eV. Within 1.5 eV of the Fermi level it is lowest (0.018) at −0.85 eV."]}, "run_times": {"this_property": ["Our DFT code, r²SCAN single point with density of states (32 atoms, 189 k-points, 612-point k-mesh for the density of states): 12 min on 16 vCPUs (Intel Xeon)."]}}